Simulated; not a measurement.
{"formula": "C2H8AuClN4S2", "space_group": "C2/c", "property": "orbital make-up of the electronic states", "method": {"name": "r²SCAN+rVV10, with Löwdin's projections of the states", "program": "our DFT code", "known_error": "In our tests on 61 crystals, our DFT code and VASP agreed within 0.05 eV on a centre and 1 point on a share nine times in ten, but another choice of orbitals often changes a share by 10 to 60% of itself, and typically moves a centre by 0.1 eV, or by 0.3 for an early metal's d and 0.7 for a metal's p."}, "notes": ["Our DFT code projects the states on free atoms' orbitals, made orthogonal by Löwdin's method, and our own script averages over energy, so counts and shares are approximate.", "A shell's centre is the mean energy of the middle 80% of its filled states, over all its element's atoms, and its marks are the means around their 10% and 90% points. Its count includes its share of the bonds, so a formally empty shell has one too.", "Energies are from the valence-band top, and states are counted down to −12 eV. A shell may have gaps between its marks, so its centre is a mean and needn't be a level. Weight in a distant band can pull a mark far out, and the centre too.", "The shares of the highest filled and the lowest empty state are means over any states that are degenerate with them. Those within 0.3 eV can differ, since a flatter band nearby can outweigh that state.", "These states are calculated without spin–orbit coupling, which would split Au 5d.", "The remaining notes are on the crystal's structure and ground state.", "In a crystal of molecules, the gap in r²SCAN+rVV10 was typically 35 to 45% narrower than by G₀W₀ in our tests.", "With spin–orbit coupling a gap in r²SCAN+rVV10 is usually too narrow, so it needn't be nearer the real one than the gap without."], "caution": "Some of these results are doubtful; see the notes after them.", "structure": {"cell": {"a": 8.445, "b": 15.812, "c": 6.573, "beta": 100.18}, "sites": [["Au", "4a", 0, 0, 0], ["C", "8f", 0.2518, 0.3618, 0.2778], ["N", "8f", 0.1766, 0.4304, 0.1943], ["N", "8f", 0.2059, 0.2867, 0.1987], ["H", "8f", 0.0984, 0.4248, 0.0575], ["H", "8f", 0.1138, 0.2817, 0.0772], ["H", "8f", 0.2071, 0.4883, 0.2525], ["H", "8f", 0.229, 0.2656, 0.7524], ["S", "8f", 0.0969, 0.1355, 0.5085], ["Cl", "4e", 0, 0.6331, 0.25]], "relaxed_in": "r²SCAN+rVV10", "starting_structure": "a measured one from the Crystallography Open Database"}, "values": {"filled_shells": {"Au 5d": {"electrons_per_atom": 9.6, "centre_eV": -2.81, "lower_mark_eV": -4.6, "upper_mark_eV": -1.3}, "C 2p": {"electrons_per_atom": 1.9, "centre_eV": -6.69, "lower_mark_eV": -9.8, "upper_mark_eV": -4.5}, "N 2p": {"electrons_per_atom": 4.1, "centre_eV": -6.5, "lower_mark_eV": -10.5, "upper_mark_eV": -1.6}, "H 1s": {"electrons_per_atom": 0.5, "centre_eV": -8.63, "lower_mark_eV": -11.2, "upper_mark_eV": -5.6}, "S 3p": {"electrons_per_atom": 4.3, "centre_eV": -2.75, "lower_mark_eV": -6.3, "upper_mark_eV": -0.5}, "Cl 3p": {"electrons_per_atom": 5.7, "centre_eV": -1.84, "lower_mark_eV": -2.2, "upper_mark_eV": -1.5}}, "shares_within_0.3_eV_of_the_valence_band_top_percent": {"S 3p": 49, "Au 5d": 30, "N 2p": 8, "Cl 3p": 2, "C 2p": 1, "the rest": 10}, "shares_within_0.3_eV_of_the_conduction_band_bottom_percent": {"C 2p": 23, "N 2p": 14, "S 3p": 12, "H 1s": 7, "Au 5d": 2, "the rest": 42}, "shares_of_the_highest_filled_state_percent": {"S 3p": 40, "Au 5d": 38, "N 2p": 4, "Cl 3p": 1, "the rest": 16}, "shares_of_the_lowest_empty_state_percent": {"C 2p": 16, "S 3p": 10, "N 2p": 9, "H 1s": 7, "the rest": 57}}, "ground_state": {"method": "r²SCAN+rVV10", "program": "our DFT code", "energy_above_hull_meV_per_atom": 54, "magnetic_order": "none"}, "notes_on_the_results": {"notes": ["What a shell has below the lowest energy that is counted, as in the 2s bands of N, O and F, is left out, so its count can be short. That limit may run through a band here, so the marks and centres of N 2p and H 1s may depend on it.", "The rest of the states lies in shells that aren't named, such as most elements' outer s, or in no orbital, as between the atoms. At the conduction-band bottom it is so large that the named shells are a poor description. Most metals' empty p shells aren't projected on, so their neighbours' counts and shares take in part of that weight.", "The remaining notes are on the crystal's structure and ground state.", "Its cell's c ends 8% shorter than in the measured structure from which it began. The calculation leaves out thermal and zero-point expansion."]}, "run_times": {"this_property": ["Our DFT code, r²SCAN+rVV10 single point with density of states (36 atoms, 4×4×4 k-mesh, 576-point k-mesh for the density of states): 54 s on 16 vCPUs (AMD EPYC)."]}}